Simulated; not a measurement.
{"formula": "La2MoO6", "space_group": "I4_1/acd", "property": "point defect", "of": {"defect": "Cl on O's site", "site": ["O", "16e", 0.2439, 0, 0.25]}, "method": {"name": "HSE06 supercell at one k-point, with the atoms held where r²SCAN left them after a search in PBEsol, and corrected for its size", "program": "VASP 6.6.1, with our DFT code for the band gap and the permittivities, and pydefect 0.10.1 for the correction", "known_error": "Twenty donors' levels were 0.13 eV from measured ones on average, but the eight deeper than 0.1 eV were 0.3 off and the worst 1.2."}, "notes": ["Charges from +1 to −1 were calculated, in a supercell of 144 atoms whose images lie 11.6 Å apart. There, at one mean-value k-point, away from Γ, VASP relaxed nine defect structures with PBEsol, and then, with r²SCAN, the best at each charge that the defect held. A relaxation stops, often at its first step in the second functional, once it is predicted to gain under 4 meV more in the first or 8 meV in the second, and that gain is counted. One that runs out of steps may have up to 50 meV left. The size correction (after Kumagai and Oba) uses a static permittivity of 13.6 to 15.5 by axis. Of two sites it is on the one that is lowest at a charge of +1, by 0.16 eV in PBEsol. Its other charges were started only there, and on another site its levels may differ.", "Only the nearest neighbours are listed, so longer bonds may be left out.", "In such a compound of Mo, HSE06's gap may be too wide as well as too narrow, and the levels' depths err with it.", "The remaining notes are on the crystal's structure and ground state.", "In a wide-gap oxide of Ti, V, Nb, Ta, Mo or W, the gap in r²SCAN is typically 0 to 15% below the measured edge of absorption, by our tests."], "caution": "Some of these results are doubtful; see the notes after them.", "values": {"host_band_gap_eV": 4.0, "stable_charges": null, "transition_levels": [{"charges": "+1/0", "above_valence_band_eV": null, "below_conduction_band_eV": null}]}, "structure": {"origin_choice": 2, "cell": {"a": 5.8, "c": 32.116}, "sites": [["La", "16d", 0, 0.25, 0.0385], ["Mo", "8a", 0, 0.25, 0.375], ["O", "16e", 0.2439, 0, 0.25], ["O", "32g", 0.1667, 0.0816, 0.8398]], "relaxed_in": "r²SCAN", "starting_structure": "a calculated one from the Materials Project"}, "ground_state": {"method": "r²SCAN", "program": "our DFT code", "energy_above_hull_meV_per_atom": 0, "magnetic_order": "none"}, "notes_on_the_results": {"notes": ["VASP then ran HSE06 on two of the defect's structures and on the perfect cell, with the atoms held. Those are the states that were stable in r²SCAN or might become so, and the hybrid hasn't tested any other charge. The valence-band top is the perfect cell's highest level, moved by r²SCAN's step from its k-point to the true top, and the gap of 4.0 eV is HSE06's by our DFT code.", "The study in r²SCAN has these doubts. An electron traps itself beside it by 0.92 eV, and in the perfect crystal by 0.80 eV, so the defect hardly binds it, and the energy and levels at a charge of 0 aren't counted. The hybrid ran only on its structures, so a level beside a charge of 0 isn't settled here either.", "As the Fermi level rises through the gap, the defect's charge seems to go from +1 to 0. (+1/0) isn't settled: at a charge of 0, the study in r²SCAN, with self-interaction taken out, traps its electron, and the hybrid binds it less than that study does, and by under 0.6 eV if at all, on a structure from that study. It isn't known whether the defect can turn negative.", "Counting from the valence-band top, the study from r²SCAN's energies, in the same gap, has (+1/0) at 3.08 eV. That study's energy at a charge of 0 isn't plain r²SCAN's, whose self-interaction tends to spread a carrier. The trapped electron's energy is taken from its orbital, as calculated in the same structure without that carrier. Not all of that study's levels are settled.", "At a charge of +1, it has 4 La at 2.68 to 2.72 Å and 6 O at 2.91 to 2.99 Å, where O had 4 La at 2.37 to 2.42 Å and 6 O at 2.90 to 2.97 Å.", "With self-interaction taken out, the study in r²SCAN traps an electron 0.92 eV from the conduction-band bottom, at a charge of 0. Methods can differ by half an eV or more on such a carrier, even on one structure.", "At a charge of −1 the extra electrons spread widely from each of the search's usual starting structures that settled in PBEsol, whose conduction band lies too low. So three distorted starting structures were relaxed again at a k-point where that band lies 0.17 eV higher. None gave a settled structure with those electrons localised in the gap. A DX centre isn't ruled out.", "These further numbers aren't settled. A state at a charge of 0 isn't counted, since a carrier is bound less than in r²SCAN with its self-interaction taken out. If it is counted, then by HSE06's own states, at +1 and 0, (+1/0) lies 0.39 eV below the conduction-band bottom.", "No starting structure put a second electron into the first one's distortion, so a state with two may lie lower than any here, which would deepen its level or add one."]}, "run_times": {"this_property": ["Our DFT code, r²SCAN single point (36 atoms, 25 k-points): 23 s on 4 vCPUs (AMD EPYC).", "Our DFT code, HSE06 single point with band energies (36 atoms, 25 k-points, bands at 3 k-points): 5.9 min on 16 vCPUs (AMD EPYC).", "Our DFT code, r²SCAN single point with band energies (36 atoms, 49 k-points, bands at 4 k-points): 15 s on 16 vCPUs (AMD EPYC).", "Our DFT code, r²SCAN DFPT Γ-point phonons, permittivity and Born charges with their ground state (36 atoms, 25 k-points, further k-points of its own for the field's response): 2.3 min on 16 vCPUs (AMD EPYC).", "pydefect, finite-size charge corrections, 15 runs: 2 to 5 s each on 4 vCPUs, summing to 50 s.", "Its runs, timed or not, include those on the perfect crystal, and the semilocal search for the defect's structures."]}}